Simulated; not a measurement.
{"formula": "CuHgMn2O6", "space_group": "C2/m", "property": "relaxed structure and formation energy", "method": {"name": "r²SCAN+U (U = 3 eV on Cu and 1.7 eV on Mn)", "program": "dft", "known_error": "On oxides, oxysalts and halides of mono- and divalent Cu in our tests, each left out of the fit of its elements' energies, it missed measured formation enthalpies by 0.02 eV per atom on average. Its competing phases and elements may have used any of our builds. Put on one zero, their energies agreed within 0.13 meV per atom in nine of ten, but about one magnetic run in fifty ended in another state."}, "notes": ["A learned potential took the relaxation's first steps, and DFT finished it. No distortion of lower symmetry was looked for, except any that an order of spins or orbitals brings, so the crystal may be unstable against one.", "The values with spin–orbit coupling rest on a further run, with no atom moved and the spins started along c. All the others leave it out.", "The hull is built from a list of measured and predicted phases of these elements, in the same method. Most of those were relaxed by a learned potential and then loosely by DFT, which in a few left the potential's cell as it was.", "The energies of the metals with a U, and of O₂, F₂ and Cl₂, each have a shift that is fitted to measured formation enthalpies.", "A label such as O1 counts that element's sites, in the structure's order.", "Our list of phases has no other structure of this formula, so none was compared.", "Its gap is called direct or indirect in the zone of the magnetic cell, which is twice as large as the crystal's primitive cell and folds its bands.", "In our tests on ten oxides and oxychlorides of divalent Cu, the gap in r²SCAN with a U missed measured ones by 0.4 eV on average, and was from 1.0 too narrow to 0.4 too wide.", "r²SCAN+U can choose the wrong magnetic order, or give one to a crystal that really has none.", "Where Cu is beyond divalent, the gap and the moments can be false: r²SCAN with a U gave both to LaCuO₃, whose films are paramagnetic metals (Wang et al., arXiv:2504.07369, 2025)."], "caution": "Some of these results are doubtful; see the notes after them.", "values": {"formation_energy_eV_per_atom": -1.332, "energy_above_hull_meV_per_atom": 31, "band_gap_eV": 1.24, "gap_is_direct": false, "least_direct_gap_eV": 1.59, "density_g_per_cm3": 5.46, "volume_Å3_per_atom": 14.3, "magnetic_order": "antiferromagnetic", "kind_of_order_is_decided_in_this_method": true, "net_moment_μB_per_formula_unit": 0.0, "formation_energy_with_spin_orbit_eV_per_atom": -1.333, "band_gap_with_spin_orbit_eV": 1.23, "dimensions_of_bonding": 3, "is_polar": false, "nearest_neighbours_Å": {"Mn–O": 1.83, "Cu–O": 1.94, "Hg–O": 2.04}, "neighbours": {"Cu": "6 O (4 at 1.94 and 2 at 2.76 Å) [CuO₄ square, angles 84 to 96°]", "Hg": "6 O (2 at 2.04 and 4 at 2.84 Å, the nearest two 180° apart) and 2 Hg at 2.89 Å", "Mn": "6 O at 1.83 to 1.95 Å [MnO₆ octahedron, angles 82 to 98°]", "O1": "2 Mn at 1.93 Å and 1 Hg at 2.04 Å", "O2": "3 Mn (2 at 1.91 and 1 at 1.95 Å) and 1 Cu at 2.76 Å", "O3": "1 Mn at 1.83 Å, 2 Cu at 1.94 Å and 2 Hg at 2.84 Å"}, "shortest_distances_of_other_pairs_Å": {"Cu–Cu": 2.89, "Mn–Mn": 2.89, "Cu–Mn": 3.16, "Hg–Mn": 3.27, "Cu–Hg": 3.6}, "lowest_mixture_of_other_formulas": [{"formula": "Hg2Mn3O8", "space_group": "C2/m", "share_of_atoms": 0.65, "formation_energy_eV_per_atom": -1.423, "structure_is_by_analogy": true}, {"formula": "CuO", "space_group": "C2/c", "share_of_atoms": 0.2, "formation_energy_eV_per_atom": -0.813, "structure_is_from": "the Materials Project"}, {"formula": "MnO2", "space_group": "P4_2/mnm", "share_of_atoms": 0.15, "formation_energy_eV_per_atom": -1.836, "structure_is_from": "the Materials Project"}], "energy_above_that_mixture_meV_per_atom": 31}, "structure": {"cell": {"a": 14.649, "b": 2.895, "c": 7.208, "beta": 110.7}, "sites": [["Cu", "2a", 0, 0, 0], ["Hg", "2c", 0, 0, 0.5], ["Mn", "4i", 0.3369, 0, 0.1193], ["O", "4i", 0.1407, 0, 0.6936], ["O", "4i", 0.1971, 0, 0.0658], ["O", "4i", 0.4657, 0, 0.1428]], "relaxed_in": "r²SCAN+U (U = 3 eV on Cu and 1.7 eV on Mn)", "before_relaxation": {"source": "a calculated one, made by putting other elements into a structure from the Materials Project or the Crystallography Open Database and relaxing it with the learned potential PET-OMat", "space_group": "C2/m", "cell": {"a": 15.156, "b": 2.943, "c": 7.29, "beta": 110.91}, "sites": [["Cu", "2a", 0, 0, 0], ["Hg", "2c", 0, 0, 0.5], ["Mn", "4i", 0.3364, 0, 0.116], ["O", "4i", 0.1383, 0, 0.6944], ["O", "4i", 0.1998, 0, 0.0693], ["O", "4i", 0.4643, 0, 0.1307]]}}, "notes_on_the_results": {"notes": ["Through its 6 O, Cu shares edges with 2 Cu, 2 Hg and 4 Mn, and corners with 4 Hg and 2 Mn. Through its 6 O, Hg shares edges with 2 Cu, 2 Hg and 4 Mn, and corners with 4 Cu. Through its 6 O, Mn shares edges with 2 Cu, 2 Hg and 4 Mn, and a corner with 1 Cu.", "The formation energy is relative to Cu's fitted energy, solid Hg, Mn's fitted energy and O₂'s fitted energy.", "Occupations of the d shells' natural orbitals, out of 1 for each spin, with U = 3 eV on Cu and 1.7 eV on Mn: Cu, majority 1.00 × 2, 0.99, 0.98 × 2 and minority 1.00, 0.99 × 2, 0.98, 0.38; Mn, majority 0.99 × 3, 0.51, 0.49 and minority 0.33, 0.31, 0.13 × 2, 0.10.", "The electrons with a U may settle in several states, and this is the lowest that a search found in this cell."]}, "run_times": {"relaxation_and_ground_state": ["r²SCAN+U single point, 29 runs: from 6 s (10 atoms, 96 k-points, light settings) to 55 s (10 atoms, 320 k-points, spin-polarised) on 4 vCPUs, summing to 11 min.", "r²SCAN+U single point, 4 runs (spin-polarised): from 8 s (10 atoms, 64 k-points) to 12 s (20 atoms, 60 k-points, light settings) on 16 vCPUs, summing to 39 s.", "r²SCAN+U single point (20 atoms, 40 k-points, spin-polarised, light settings): 3 s on one H100 GPU.", "r²SCAN+U search for the lowest filling of the orbitals, 2 runs (spin-polarised, light settings): 13 s (20 atoms, 12 k-points) and 17 s (10 atoms, 15 k-points) on 4 vCPUs.", "r²SCAN+U relaxation, 2 runs (10 atoms, spin-polarised, 7 steps): 39 s (120 k-points) and 59 s (80 k-points) on 4 vCPUs (Intel Xeon).", "r²SCAN+U relaxation (20 atoms, 45 k-points, spin-polarised, 7 steps): 16 s on 16 vCPUs (AMD EPYC).", "r²SCAN+U relaxation (20 atoms, 45 k-points, spin-polarised, 7 steps): 5 s on one H100 GPU.", "r²SCAN+U single point with band energies (20 atoms, 150 k-points, bands at 80 k-points, spin-polarised): 4 s on one H100 GPU.", "r²SCAN+U single point with band energies, 2 runs (20 atoms, 150 k-points, spin-polarised): 28 s (bands at 34 k-points) and 39 s (bands at 44 k-points) on 16 vCPUs.", "r²SCAN+U single point with band energies (20 atoms, 40 k-points, bands at 13 k-points, spin-polarised): 44 s on 4 vCPUs (Intel Xeon Platinum 8488C).", "r²SCAN+U+SOC single point with band energies (20 atoms, 40 k-points, bands at 13 k-points): 2.3 min on 16 vCPUs (AMD EPYC).", "Together these used 2.1 vCPU-hours and 12 s of an H100."]}}